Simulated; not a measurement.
{"formula": "Ta4AlC3", "space_group": "P6_3/mmc", "property": "dilute substitutional solute", "of": {"solute": "Ag"}, "method": {"name": "r²SCAN supercell, relaxed in a fixed cell and corrected for its strain", "program": "dft", "known_error": "In pure non-magnetic metals, plain r²SCAN missed 22 measured heats of solution by 0.13 eV on average and up to 0.5, 32 changes of volume by 0.6 Å³ and up to 3.8, with transition metals' the worst, and 18 bindings with a vacancy by 0.07 eV and up to 0.2, and all three heats at saturation were 0.3 to 0.7 eV too high; no compound was checked."}, "notes": ["One atom of Ag took the place of one of Al or Ta or C in a supercell of 112 atoms that repeats every 8.3 Å, and the atoms were relaxed in the fixed cell. Each of five unlike sites was calculated.", "An element's sites are numbered in the order in which the structure lists them.", "The values leave out spin–orbit coupling."], "caution": "The crystal's structure or ground state is in some doubt; see the notes after the results.", "values": {"replaces": "Al", "heat_of_solution_from_its_element_eV": 0.37, "chemical_potential_of_the_replaced_atom_for_that_heat_from_its_element_eV": -0.16, "heat_of_solution_at_saturation_eV": 0.41, "change_of_volume_Å3_per_solute_atom": 1.5}, "structure": {"cell": {"a": 3.125, "c": 24.167}, "sites": [["Ta", "4e", 0, 0, 0.1574], ["Ta", "4f", "1/3", "2/3", 0.0553], ["Al", "2c", "1/3", "2/3", 0.25], ["C", "2a", 0, 0, 0], ["C", "4f", "1/3", "2/3", 0.6079]], "relaxed_in": "r²SCAN", "starting_structure": "a measured one from the Crystallography Open Database"}, "ground_state": {"method": "r²SCAN", "program": "dft", "energy_above_hull_meV_per_atom": 4, "magnetic_order": "none"}, "notes_on_the_results": {"notes": ["Its heat of solution on Al is 0.37 eV, counted from fcc Ag (space group Fm-3m). That is for the growth of the host that favours the solute most, with a chemical potential, counted from the element at 0 K, of −0.16 eV for Al, in equilibrium with solid TaAl₃ from the Materials Project, solid Ta₆C₅ (structure by analogy) and solid Ta₃AlC₂ from the Materials Project. The heat would be 1.88 eV on Ta1, 4.27 eV on Ta2, 5.93 eV on C1 and 6.41 eV on C2, in the growth that favours each. At saturation the heat on Al is 0.41 eV, with chemical potentials, counted from the elements at 0 K, of −0.04 eV for Ag and −0.16 eV for Al, in equilibrium with solid TaAl₃ from the Materials Project, solid Ta₆C₅ (structure by analogy), solid Ta₃AlC₂ from the Materials Project and solid Ag₄Al (structure by analogy). That heat depends on how stable solid Ta₆C₅ and solid Ag₄Al really are, for which only a predicted structure was used. The higher the heat at saturation, the less dissolves.", "With the Ag on Al, relaxing moves the nearest atoms: 6 Ta by 0.03 Å outwards; 6 Al by 0.05 Å inwards. The Ag stays on the site, and as nearest neighbours has 6 Ta at 2.91 Å and 6 Al at 3.08 Å. By the cell's stress and the host's bulk modulus, each atom of Ag would swell the crystal by 1.5 Å³, or 12% of a mean atom's volume. The Ag has next to no moment.", "On Ta1 the Ag would change the volume by +2.0 Å³, ends 0.71 Å off the site, and has 3 Al at 2.53 Å and 3 C at 2.68 Å. On Ta2 it would change the volume by +1.8 Å³, and has 6 C at 2.30 to 2.37 Å. On C1 it would change the volume by +12.4 Å³, and has 6 Ta at 2.48 Å. On C2 it would change the volume by +12.4 Å³, and has 6 Ta at 2.47 to 2.59 Å.", "No site between the atoms was calculated. Each cell was relaxed again after the Ag had been pushed 0.3 Å off its place, so that no symmetry could hold it. That gained no more than 0.02 eV. A lower form may still have been missed. Zero-point motion and the entropy of vibrations are left out.", "The remaining notes are on the crystal's structure and ground state.", "Learned potentials relaxed some other structures of this formula and put them higher, and DFT didn't calculate them, so one may still be lower."]}, "run_times": {"this_property": ["Choice of a supercell, 2 runs: 1 s each on 16 vCPUs (AMD EPYC).", "r²SCAN single point (16 atoms, 1,029 k-points): 64 s on 16 vCPUs (AMD EPYC).", "r²SCAN single point, 12 runs: from 58 s (16 atoms, 1,029 k-points) to 3.8 min (112 atoms, 147 k-points) on 16 vCPUs (AMD EPYC), summing to 28 min.", "r²SCAN relaxation in a fixed cell, 15 runs (112 atoms, 32 k-points): from 60 s (4 steps) to 5.0 min (7 steps) on 16 vCPUs (AMD EPYC), summing to 38 min.", "Together these used 18 vCPU-hours.", "Its runs, timed or not, include those on the perfect crystal, but not any shared ones behind its elements' energies and its competing phases."]}}